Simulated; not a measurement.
{"formula": "C15H12Cl2N2O2", "space_group": "P-1", "property": "relaxed structure and formation energy", "method": {"name": "r²SCAN+rVV10", "program": "dft", "known_error": "On molecular and organic crystals with hydrogen in our tests, none with a Hubbard U, it put 14 formation energies 0.1 eV per atom below their measured enthalpies, and made volumes 5% too small, on average. Its competing phases and elements may have used any of our builds. Put on one zero, their energies agreed within 0.13 meV per atom in nine of ten, but about one magnetic run in fifty ended in another state."}, "notes": ["The hull is built from a list of measured and predicted phases of these elements, in the same method. Most of those were relaxed by a learned potential and then loosely by DFT, which in a few left the potential's cell as it was.", "The formation energy leaves out zero-point energy, which matters with so much hydrogen, and in our tests those of compounds rich in N–H bonds lay 0.06 to 0.19 eV per atom below their measured enthalpies.", "The cohesive energy is relative to free atoms, and not to free molecules.", "An organic compound can lie far above the hull and still keep, since its bonds change only over high barriers.", "The groups are judged by their atoms' distances, and leave out bonds to metals.", "A label such as C1 counts that element's sites, in the structure's order.", "The formation energy is relative to graphite, H₂ molecules, O₂ molecules, N₂ molecules and Cl₂ molecules.", "Our list of phases has no other structure of this formula, so none was compared.", "In a crystal of molecules, the gap in r²SCAN+rVV10 was typically 35 to 45% narrower than by G₀W₀ in our tests."], "structure": {"cell": {"a": 7.079, "b": 7.78, "c": 13.465, "alpha": 79.33, "beta": 78.22, "gamma": 70.57}, "sites": [["C", "2i", 0.1063, 0.0946, 0.1963], ["C", "2i", 0.1142, 1.0006, 0.117], ["C", "2i", 0.1322, 0.1238, 0.3704], ["C", "2i", 0.1551, 1.0033, 0.2915], ["C", "2i", 0.1695, 0.8098, 0.1326], ["C", "2i", 0.2158, 0.8091, 0.3053], ["C", "2i", 0.2194, 0.7143, 0.2263], ["C", "2i", 0.2366, 0.306, 0.6954], ["C", "2i", 0.2421, 0.3862, 0.7776], ["C", "2i", 0.2924, 0.0333, 0.6091], ["C", "2i", 0.3001, 0.1147, 0.6961], ["C", "2i", 0.3072, 0.5264, 0.4173], ["C", "2i", 0.3089, 0.2734, 0.8646], ["C", "2i", 0.3664, 0.007, 0.7854], ["C", "2i", 0.3709, 0.0836, 0.8697], ["H", "2i", 0.0637, 0.243, 0.1859], ["H", "2i", 0.0758, 0.0761, 0.044], ["H", "2i", 0.1745, 0.7335, 0.0718], ["H", "2i", 0.1785, 0.4858, 0.4089], ["H", "2i", 0.1771, 0.3931, 0.6293], ["H", "2i", 0.192, 0.5341, 0.7742], ["H", "2i", 0.2577, 0.5661, 0.2383], ["H", "2i", 0.281, 0.899, 0.4625], ["H", "2i", 0.3345, 0.4901, 0.4961], ["H", "2i", 0.3477, 0.8834, 0.6138], ["H", "2i", 0.4219, -0.0047, 0.9373], ["H", "2i", 0.4426, 0.4583, 0.3664], ["O", "2i", 0.0396, 0.2886, 0.3594], ["O", "2i", 0.2661, 0.7214, 0.3974], ["N", "2i", 0.2206, 0.1335, 0.5297], ["N", "2i", 0.224, 0.0389, 0.4544], ["Cl", "2i", 0.3144, 0.3706, 0.9695], ["Cl", "2i", 0.4429, 0.7687, 0.7963]], "relaxed_in": "r²SCAN+rVV10", "before_relaxation": {"source": "a measured one from the Crystallography Open Database", "space_group": "P-1", "cell": {"a": 7.389, "b": 7.908, "c": 13.575, "alpha": 80.88, "beta": 79.74, "gamma": 70}, "sites": [["C", "2i", 0.1129, 0.0856, 0.1987], ["C", "2i", 0.1194, 0.9927, 0.1197], ["C", "2i", 0.1406, 0.1163, 0.3716], ["C", "2i", 0.1616, 0.9961, 0.2919], ["C", "2i", 0.1732, 0.8077, 0.1327], ["C", "2i", 0.219, 0.8068, 0.3034], ["C", "2i", 0.223, 0.7137, 0.2242], ["C", "2i", 0.234, 0.3057, 0.6961], ["C", "2i", 0.2383, 0.3868, 0.7775], ["C", "2i", 0.2881, 0.0345, 0.6097], ["C", "2i", 0.2944, 0.1179, 0.6968], ["C", "2i", 0.2951, 0.5329, 0.4175], ["C", "2i", 0.3038, 0.2793, 0.8629], ["C", "2i", 0.3593, 0.0155, 0.7848], ["C", "2i", 0.3644, 0.094, 0.8678], ["H", "2i", 0.075, 0.2114, 0.1895], ["H", "2i", 0.0874, 0.0554, 0.0578], ["H", "2i", 0.1763, 0.7449, 0.0797], ["H", "2i", 0.1836, 0.5095, 0.4034], ["H", "2i", 0.1893, 0.3782, 0.6387], ["H", "2i", 0.1977, 0.5122, 0.7752], ["H", "2i", 0.2593, 0.5881, 0.2325], ["H", "2i", 0.2844, 0.9186, 0.4596], ["H", "2i", 0.3092, 0.4978, 0.4875], ["H", "2i", 0.3332, 0.909, 0.6114], ["H", "2i", 0.408, 0.0228, 0.9257], ["H", "2i", 0.4093, 0.4647, 0.3771], ["O", "2i", 0.0547, 0.2768, 0.361], ["O", "2i", 0.2703, 0.7202, 0.3948], ["N", "2i", 0.222, 0.1299, 0.5312], ["N", "2i", 0.2263, 0.0336, 0.4548], ["Cl", "2i", 0.3095, 0.3791, 0.967], ["Cl", "2i", 0.4335, 0.7803, 0.7955]]}}, "values": {"formation_energy_eV_per_atom": -0.114, "energy_above_hull_meV_per_atom": 336, "cohesive_energy_eV_per_atom": 5.01, "band_gap_eV": 2.71, "gap_is_direct": true, "least_direct_gap_eV": 2.71, "density_g_per_cm3": 1.58, "volume_Å3_per_atom": 10.29, "magnetic_order": "none", "covalent_groups_of_non_metals_per_formula_unit": {"C15H12Cl2N2O2": 1}, "dimensions_of_bonding": 0, "is_polar": false, "nearest_neighbours_Å": {"H–N": 1.02, "C–H": 1.08, "C–O": 1.23, "C–N": 1.29, "C–C": 1.38, "C–Cl": 1.73}, "neighbours": {"C1, C2, C5, C7, C8, C9 and C15": "1 H at 1.08 to 1.09 Å and 2 C at 1.38 to 1.40 Å (C–C–C 119 to 122°)", "C3": "1 O at 1.23 Å, 1 N at 1.37 Å and 1 C at 1.49 Å", "C4 and C11": "3 C at 1.40 to 1.49 Å", "C6": "1 O at 1.35 Å and 2 C at 1.39 and 1.41 Å", "C10": "1 H at 1.09 Å, 1 N at 1.29 Å and 1 C at 1.45 Å (N–C–C 121°)", "C12": "3 H at 1.09 Å and 1 O at 1.43 Å", "C13 and C14": "2 C at 1.39 to 1.40 Å (121 to 122° apart) and 1 Cl at 1.73 to 1.74 Å", "H1, H2, H3, H4, H5, H6, H7, H9, H10, H11 and H12": "1 C at 1.08 to 1.09 Å", "H8": "1 N at 1.02 Å, facing 1 O at 1.81 Å (N–H···O 134°)", "O1": "1 C at 1.23 Å", "O2": "2 C at 1.35 and 1.43 Å (119° apart)", "N1": "1 C at 1.29 Å and 1 N at 1.35 Å (C–N–N 115°)", "N2": "1 H at 1.02 Å, 1 N at 1.35 Å and 1 C at 1.37 Å (N–N–C 122°)", "Cl1 and Cl2": "1 C at 1.73 to 1.74 Å"}, "lowest_mixture_of_other_formulas": [{"formula": "C", "share_of_atoms": 0.455}, {"formula": "NH4Cl", "space_group": "P-43m", "share_of_atoms": 0.364, "formation_energy_eV_per_atom": -0.706, "structure_is_from": "the Materials Project"}, {"formula": "H2O", "space_group": "R-3", "share_of_atoms": 0.182, "formation_energy_eV_per_atom": -1.067, "structure_is_from": "the Materials Project"}], "energy_above_that_mixture_meV_per_atom": 336}, "measured": ["Measured at an unlisted temperature: a = 7.389 Å, b = 7.908 Å, c = 13.575 Å, α = 80.88°, β = 79.74° and γ = 70.00° (Bai et al., Acta Crystallographica E, 2006; COD 2209225). The relaxed volume is 6.9% smaller. In the measured cell, the relaxed fractional coordinates put every atom but H within 0.13 Å of its measured place, and every H within 0.26 Å. A measured place of H is often rough, above all where it was found with X-rays, which hardly see H and put it too near the atom that it is bonded to."], "notes_on_the_results": {"notes": ["DFT reaches this structure both by itself and after a learned potential has taken the relaxation's first steps. No distortion of lower symmetry was looked for, except any that an order of spins or orbitals brings, so the crystal may be unstable against one.", "Its volume ends 7% smaller than in the measured structure from which it began. The calculation leaves out thermal and zero-point expansion.", "The strongest bonds, judged by their lengths, form separate C₁₅H₁₂O₂N₂Cl₂ groups, and the shortest contact between those is H–H at 2.07 Å. Between atoms other than H it is C–O at 3.15 Å.", "No moments survive from a start with parallel spins.", "The band gap is direct, at a point near k = (0.52, 0.03, 0.28). The valence bands are as high at the zone-boundary point k = (0.5, 0, 0.5), to within 0.01 eV. The conduction bands are as low at the zone-boundary point k = (0.5, 0, 0), to within 0.01 eV. Here k is in the reciprocal axes of the conventional cell."]}, "run_times": {"relaxation_and_ground_state": ["The learned potential PET-MAD, first guess at the structure, which DFT may not use (66 atoms): 59 s on 4 vCPUs (AMD EPYC).", "r²SCAN+rVV10 single point, 2 runs (66 atoms, 18 k-points, spin-polarised): 11 to 17 s each on 16 vCPUs (AMD EPYC).", "r²SCAN+rVV10 relaxation, 4 runs (66 atoms): from 11 s (18 k-points, 2 steps) to 52 s (18 k-points, 15 steps) on 16 vCPUs, summing to 1.9 min.", "r²SCAN+rVV10 single point with band energies, 2 runs (66 atoms, 18 k-points): 24 s (bands at 60 k-points) and 47 s (bands at 96 k-points) on 16 vCPUs.", "Together these used 60 vCPU-minutes."]}}